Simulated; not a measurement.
{"material": "amorphous Si₅₂Y₂₉K₁₃Ca₆ oxide", "family": "silicate glasses and oxynitrides", "design": {"base": "Si", "second": "K", "second_percent": 13, "third": "Ca", "third_percent": 6, "fourth": "Y", "fourth_percent": 29, "nitrogen": 0}, "nominal_atomic_percent": {"Ca": 2.31, "K": 5.0, "O": 61.54, "Si": 20.0, "Y": 11.15}, "method": "One cell of this glass, which learned potentials quenched from the melt and DFT then relaxed. One cell's values scatter about the glass's. Springs kept the hot anions from pairing. So fast a quench leaves more disorder than a real glass has, and the composition may really crystallise or unmix. VASP then calculated the cells in r²SCAN+rVV10 at one k-point, without spin. A learned potential proposes how the ions follow a strain or a field, and directions in which it slides are pinned. That can leave one cell's modulus a fifth too high. The moduli are Voigt's averages, an upper bound. Neighbours are counted within 1.32 times the cation's usual distance to its three nearest anions, and their means are over the cations. The mean bond length averages each kind of bond's median. The formation energy is from the elements' crystals and molecules, with no correction. The electrons' responses are plain r²SCAN's. The spectrum is of independent electrons on a finer mesh, with the empty bands raised by HSE06's shift. Tauc's line is fitted where α is 30,000 to 200,000 per cm, and no gap is given where it ends well below the cells' lowest transitions. The index is at 633 nm, from ε∞ in a finite field, with that spectrum's dispersion.", "check_against_measurements": {"summary": "Against measurements on dense films and bulk glasses of oxides and oxynitrides, this method's mean error, and its root-mean-square error in a change, were: density 1% low and 5% (45 cases); Young's modulus 18% low and 21% (29 cases); index 1% high and 3% (34 cases); dielectric constant κ 3% low and 37% (76 cases); Tauc gap 13% low and 23% (31 cases, and 1 with no value). Over amorphous materials of all sorts, they were 1% high and 2% for 50 bond lengths, and 1% high and 13% for 53 coordination numbers. No formation energy or thermal conductivity was compared.", "properties": {"density": {"bar": "met", "least_change_taken_as_resolved": "12%"}, "Young's modulus": {"bar": "missed, with an error in a change of 21% (23% among films), against a bar of 11% and 64% for predicting no change", "least_change_taken_as_resolved": "26%"}, "refractive index": {"bar": "missed, with an error in a change of 4.1% among films, against a bar of 3.5% and 19% for predicting no change", "least_change_taken_as_resolved": "7%"}, "dielectric constant κ": {"bar": "missed, with an error in a change of 37% (45% among films), against a bar of 15% and 90% for predicting no change", "least_change_taken_as_resolved": "45%"}, "Tauc gap": {"bar": "missed, with an error in a change of 23%, against a bar of 9% and 39% for predicting no change", "least_change_taken_as_resolved": "26%"}, "mean bond length": {"bar": "missed, with an error in a change of 2.7% among films, against a bar of 2% and 22% for predicting no change", "least_change_taken_as_resolved": "4%"}, "mean coordination number": {"bar": "missed, with an error in a change of 13% (15% among films), against a bar of 10% and 69% for predicting no change", "least_change_taken_as_resolved": "17%"}}}, "atoms_in_the_cell": {"Ca": 2, "K": 5, "O": 61, "Si": 20, "Y": 11}, "density_g_per_cm3": 3.256, "youngs_modulus_gpa": 74.676, "mean_coordination": 5.342, "mean_bond_length_angstrom": 2.158, "formation_energy_ev_per_atom": -3.245, "static_dielectric_constant": 8.114, "refractive_index": 1.648, "tauc_gap_ev": 6.679, "bulk_modulus_gpa": 58.452, "shear_modulus_gpa": 29.01, "electronic_dielectric_constant": 2.671, "hse06_gap_between_levels_at_gamma_ev": 5.875, "failures": [], "structure_from_the_learned_potential": {"cubic_cell_side_angstrom": 11.3, "positions_angstrom": {"Ca": [[10.286, 10.479, 3.982], [5.764, 7.881, 2.18]], "K": [[7.95, 8.497, 10.066], [2.353, 0.409, 4.086], [0.75, 0.944, 1.003], [7.669, 3.128, 1.561], [2.413, 8.471, 2.609]], "O": [[0.269, 0.246, 9.396], [10.975, 5.19, 9.452], [10.909, 5.065, 0.831], [0.885, 3.098, 10.695], [0.451, 6.51, 2.881], [3.239, 1.059, 1.672], [6.044, 4.163, 10.649], [10.998, 1.321, 3.223], [9.309, 1.03, 5.108], [7.814, 2.434, 8.961], [10.49, 7.724, 0.902], [7.105, 0.236, 2.687], [3.199, 3.561, 0.493], [10.467, 9.151, 8.738], [9.637, 3.32, 10.662], [5.504, 0.092, 9.651], [8.363, 3.964, 6.481], [7.844, 5.943, 9.763], [1.554, 2.534, 7.51], [2.978, 7.443, 9.64], [9.886, 5.742, 5.22], [6.029, 6.141, 6.686], [7.392, 5.214, 4.413], [0.029, 2.76, 5.402], [6.957, 9.952, 4.818], [4.885, 10.615, 6.999], [6.76, 9.797, 0.772], [4.917, 3.907, 7.752], [3.552, 1.511, 6.375], [9.245, 3.419, 3.983], [3.403, 5.874, 7.192], [4.179, 3.333, 2.787], [6.117, 1.562, 7.033], [0.315, 9.903, 2.129], [0.89, 8.706, 4.657], [5.339, 1.928, 0.616], [3.707, 9.144, 0.269], [3.201, 2.001, 9.664], [5.885, 7.355, 4.463], [4.833, 4.837, 4.726], [1.316, 9.304, 10.337], [3.414, 10.06, 9.097], [2.402, 4.732, 4.334], [9.05, 9.795, 2.019], [10.272, 2.745, 7.86], [8.954, 11.189, 8.039], [2.669, 4.705, 9.644], [8.389, 0.648, 0.425], [5.247, 6.132, 9.209], [5.267, 0.623, 4.638], [4.989, 9.996, 2.865], [10.274, 10.104, 11.102], [0.851, 7.673, 6.959], [0.816, 4.767, 6.82], [8.332, 8.674, 7.261], [5.812, 8.877, 8.549], [1.653, 6.672, 0.538], [3.975, 6.004, 2.381], [1.667, 10.33, 6.708], [10.49, 9.771, 6.239], [5.889, 6.623, 0.308]], "Si": [[11.286, 10.015, 9.825], [0.259, 6.492, 1.315], [10.46, 9.309, 1.248], [6.05, 5.871, 5.029], [5.021, 10.231, 8.641], [8.785, 4.619, 5.044], [4.024, 2.445, 1.42], [10.969, 4.223, 10.763], [9.487, 9.727, 7.529], [10.232, 2.133, 4.345], [6.38, 5.706, 10.358], [6.09, 10.786, 3.774], [2.47, 3.27, 10.327], [0.754, 9.114, 6.2], [3.76, 4.801, 3.433], [4.984, 0.796, 6.23], [2.889, 8.921, 10.203], [7.858, 10.796, 1.405], [4.879, 5.525, 7.77], [0.216, 3.227, 6.953]], "Y": [[0.613, 6.303, 4.96], [9.405, 1.246, 9.897], [8.245, 1.719, 6.847], [3.068, 3.79, 6.346], [3.618, 5.971, 0.034], [1.482, 6.246, 8.489], [8.908, 4.417, 8.685], [6.411, 8.593, 6.411], [2.169, 0.57, 8.097], [5.627, 2.398, 9.411], [4.863, 11.001, 0.702]]}}, "structure_relaxed_by_dft": {"cubic_cell_side_angstrom": 11.249, "positions_angstrom": {"Ca": [[10.366, 10.381, 3.954], [5.701, 7.811, 2.112]], "K": [[7.821, 8.74, 9.932], [2.405, 0.422, 3.97], [0.73, 0.976, 1.002], [7.743, 3.127, 1.615], [2.392, 8.408, 2.582]], "O": [[0.388, 0.239, 9.327], [10.84, 5.115, 9.444], [10.789, 5.023, 0.873], [0.927, 3.098, 10.695], [0.362, 6.603, 2.823], [3.236, 1.071, 1.508], [6.593, 4.156, 10.204], [11.119, 1.28, 3.31], [9.311, 0.949, 5.096], [7.79, 2.175, 8.948], [10.372, 7.708, 0.794], [7.058, 0.182, 2.796], [3.32, 3.622, 0.34], [10.644, 9.034, 8.713], [9.59, 3.216, 10.719], [5.611, 0.034, 9.671], [8.444, 3.892, 6.566], [7.844, 6.247, 9.528], [1.56, 2.682, 7.763], [2.878, 7.458, 9.521], [9.608, 5.861, 5.119], [5.957, 5.98, 6.617], [7.239, 4.769, 4.446], [0.152, 2.522, 5.61], [6.762, 9.87, 4.937], [4.436, 11.073, 7.219], [6.721, 9.741, 0.834], [4.754, 3.865, 7.757], [3.42, 1.783, 6.115], [9.427, 3.392, 4.091], [3.322, 5.914, 7.139], [4.008, 3.327, 2.729], [6.097, 1.696, 6.884], [0.334, 9.855, 2.046], [0.872, 8.737, 4.568], [5.397, 1.999, 0.599], [3.823, 8.891, 0.31], [3.255, 1.967, 9.614], [6.062, 7.136, 4.334], [4.643, 4.818, 4.67], [1.361, 9.332, 10.543], [3.415, 10.084, 9.244], [2.218, 4.785, 4.234], [9.025, 9.741, 2.043], [10.185, 2.639, 7.993], [8.976, 11.005, 8.081], [2.608, 4.734, 9.52], [8.356, 0.654, 0.536], [5.172, 6.1, 9.173], [5.13, 0.61, 4.619], [4.907, 9.924, 2.859], [10.208, 10.126, 11.003], [0.857, 7.608, 6.825], [0.62, 4.755, 6.786], [8.494, 8.487, 7.268], [5.71, 8.98, 8.164], [1.559, 6.612, 0.441], [3.874, 6.002, 2.313], [1.786, 10.244, 6.663], [10.537, 9.768, 6.23], [5.895, 6.43, 0.306]], "Si": [[0.094, 9.985, 9.818], [0.18, 6.485, 1.258], [10.392, 9.283, 1.194], [5.994, 5.663, 4.959], [4.941, 10.295, 8.578], [8.74, 4.529, 5.093], [4.022, 2.476, 1.331], [10.903, 4.16, 10.758], [9.594, 9.596, 7.541], [10.324, 2.046, 4.448], [6.464, 5.775, 10.188], [5.97, 10.698, 3.82], [2.476, 3.273, 10.172], [0.831, 9.081, 6.133], [3.597, 4.804, 3.357], [4.848, 1.037, 6.157], [2.888, 8.869, 10.237], [7.811, 10.744, 1.492], [4.765, 5.476, 7.731], [0.169, 3.185, 7.114]], "Y": [[0.443, 6.306, 4.891], [9.415, 1.151, 9.917], [8.251, 1.595, 6.861], [2.865, 3.894, 6.266], [3.567, 6.015, 11.216], [1.329, 6.25, 8.467], [8.665, 4.302, 8.843], [6.641, 8.278, 6.329], [2.249, 0.629, 7.977], [5.64, 2.361, 9.346], [4.839, 10.938, 0.654]]}}, "run_times": ["melt and quench on the learned potential PET-MAD-S 1.6, 6 runs (98 to 101 atoms): 3,603 to 6,232 s each on 4 vCPUs (AMD EPYC, Intel Xeon).", "r²SCAN+rVV10 relaxation in VASP, 6 runs (98 to 101 atoms): 433 to 693 s each on 16 vCPUs (AMD EPYC, Intel Xeon).", "r²SCAN response to a field in VASP, 4 runs (99 to 101 atoms): 733 to 1,878 s each on 16 vCPUs (AMD EPYC, Intel Xeon).", "r²SCAN+rVV10 force constants in VASP, 4 runs (99 to 101 atoms): 559 to 700 s each on 16 vCPUs (AMD EPYC, Intel Xeon).", "r²SCAN+rVV10 elastic constants in VASP, 6 runs (98 to 101 atoms): 699 to 1,719 s each on 16 vCPUs (AMD EPYC, Intel Xeon).", "HSE06 levels in VASP, 4 runs (99 to 101 atoms): 200 to 294 s each on 16 vCPUs (AMD EPYC, Intel Xeon).", "r²SCAN optical spectrum in VASP, 4 runs (99 to 101 atoms): 597 to 815 s each on 16 vCPUs (AMD EPYC)."]}